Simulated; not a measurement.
{"formula": "La3Ga5HfO14", "space_group": "P321", "property": "surface energy and band edges", "of": {"face": "(1 0 -1 0)", "terminations": ["Ga, with O at 0.13 Å beneath it as cut", "O, with GaO at 0.15 Å beneath it as cut"]}, "method": {"name": "r²SCAN on a slab, with HSE06 for the band edges that are marked so", "program": "dft", "known_error": "In our tests on ten faces, ionisation energies were on average 0.4 eV off in HSE06 and 0.8 in r²SCAN, and up to 1.1 and 1.7 too low (MgO), and seven faces' affinities 0.3 and 0.4 eV off on average, and up to 0.9 and 1.2; the surface energy is untested."}, "notes": ["The band edges are the crystal's own, and leave out the face's states in the gap, which either side may hold.", "The cut breaks 11.7 La–O (2.43 to 2.92 Å) and 7.0 Ga–O (1.85 to 1.86 Å) bonds per nm², for the two new faces together.", "The slab's two sides differ, so its energy and stress are their means, and any pair of numbers is in the order of the terminations.", "The slab is bare and stoichiometric. A learned potential (PET-OMat) chose its cut and starting positions, from which r²SCAN relaxed it, with its middle held. A reconstruction may have been missed.", "The values leave out spin–orbit coupling.", "The remaining notes are on the crystal's structure and ground state.", "The gap in r²SCAN is typically 20 to 30% too narrow, by our tests."], "caution": "Some of these results are doubtful; see the notes after them.", "values": {"mean_surface_energy_J_per_m2": 1.29, "ionisation_energy_eV": [7.95, 6.92], "electron_affinity_eV": [3.43, 2.4], "ionisation_energy_hse06_eV": [8.72, 7.65], "electron_affinity_hse06_eV": [3.14, 2.06], "filled_surface_states_above_valence_top_eV": 0.96, "mean_tensile_surface_stress_averaged_over_directions_N_per_m": -1.5, "outer_atoms_move_out_from_slab_middle_A": [{"Ga": -0.56}, {"O": -1.33}]}, "structure": {"cell": {"a": 8.297, "c": 5.16}, "sites": [["La", "3e", 0.4264, 0, 0], ["Ga", "2d", "1/3", "2/3", 0.469], ["Ga", "3f", 0.7536, 0, 0.5], ["Hf", "1a", 0, 0, 0], ["O", "2d", "1/3", "2/3", 0.8185], ["O", "6g", 0.0829, 0.2281, 0.7568], ["O", "6g", 0.1469, 0.6879, 0.3034]], "relaxed_in": "r²SCAN", "starting_structure": "a calculated one from the Materials Project", "slab": {"atoms": 69, "thickness_A": 21.6, "surface_cell": {"a": 5.16, "b": 8.3, "gamma": 90.0}}}, "ground_state": {"method": "r²SCAN", "program": "dft", "energy_above_hull_meV_per_atom": 2, "magnetic_order": "none"}, "notes_on_the_results": {"notes": ["Relaxing forms new Ga–O bonds of 1.98 Å in place of severed ones.", "It moves O atoms by up to 1.7 Å, so the values are of a face that has rearranged, and may no longer end as it was cut."]}, "run_times": {"this_property": ["The learned potential PET-OMat, first guess at the structure, which DFT may not use (23 atoms): 9 s on 4 vCPUs (AMD EPYC).", "The learned potential PET-OMat, screening and relaxations of candidate slabs, 5 runs: from 94 s (at most 128 atoms, 1 face) to 10 min (at most 128 atoms, 12 faces) on 16 vCPUs, summing to 19 min.", "r²SCAN single point, 20 runs: from 18 s (46 atoms, 6 k-points, cell with vacuum) to 20 min (138 atoms, 36 k-points, cell with vacuum) on 16 vCPUs, summing to 87 min.", "r²SCAN single point, 4 runs (23 atoms): from 49 s (54 k-points) to 81 s (72 k-points) on 4 vCPUs (Intel Xeon), summing to 4.1 min.", "r²SCAN relaxation in a fixed cell, 4 runs (cell with vacuum): from 49 s (46 atoms, 8 k-points, 10 steps) to 2.5 min (138 atoms, 4 k-points, 8 steps) on 16 vCPUs, summing to 6.7 min.", "r²SCAN single point with band energies, 2 runs (cell with vacuum): 5.2 min (69 atoms, 12 k-points, bands at 29 k-points) and 10 min (138 atoms, 9 k-points, bands at 14 k-points) on 16 vCPUs (Intel Xeon).", "r²SCAN single point with band energies (23 atoms, 36 k-points, bands at 1 k-point): 26 s on 4 vCPUs (Intel Xeon).", "HSE06 single point with band energies (23 atoms, 36 k-points, bands at 2 k-points): 36 s on 16 vCPUs (AMD EPYC).", "HSE06 single point, 2 runs (cell with vacuum): 2.1 min (46 atoms, 6 k-points) and 3.8 min (92 atoms, 4 k-points) on 16 vCPUs.", "Together these used 36 vCPU-hours.", "These runs were for 6 cuts of its faces together."]}}